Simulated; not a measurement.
{"formula": "LiZn(CO3)(OH)", "space_group": "Pmn2_1", "property": "spin–orbit splittings at the band edges", "method": {"name": "r²SCAN with spin–orbit coupling", "program": "dft", "known_error": "In our tests on 11 semiconductors with no atom heavier than tellurium, r²SCAN's split-off energies were typically 5% under the measured ones (in Carrier and Wei, arXiv:cond-mat/0403409), while its gaps are usually too narrow, and its spin splittings have had only one test against measurement (Sakano et al., arXiv:1205.3005)."}, "notes": ["The bands, and so the gap, were made self-consistent with spin–orbit coupling, with no atom moved.", "Coordinates of k are in the reciprocal axes of the conventional cell.", "The remaining notes are on the crystal's structure and ground state.", "The gap in r²SCAN is typically 20 to 30% too narrow, by our tests."], "structure": {"cell": {"a": 3.305, "b": 5.292, "c": 9.531}, "sites": [["Li", "2a", 0, 0.1668, 0], ["Zn", "2a", 0, 0.4295, 0.338], ["H", "2a", 0, 0.6283, 0.029], ["C", "2a", 0, 0.9413, 0.2715], ["O", "2a", 0, 0.1485, 0.1996], ["O", "2a", 0, 0.5258, 0.9436], ["O", "2a", 0, 0.728, 0.2079], ["O", "2a", 0, 0.9549, 0.4061]], "relaxed_in": "r²SCAN", "starting_structure": "a calculated one from the Open Quantum Materials Database"}, "values": {"r²SCAN_gap_without_the_coupling_eV": 4.51, "r²SCAN_gap_with_the_coupling_eV": 4.51, "valence_top_at": "near k = (0.22, 0, 0)", "conduction_bottom_at": "Γ", "valence_spin_splitting_meV": 0, "conduction_spin_splitting_meV": 0, "conduction_spin_splitting_coefficient_α_eV_Å": "under 0.05"}, "ground_state": {"method": "r²SCAN", "program": "dft", "energy_above_hull_meV_per_atom": 0, "magnetic_order": "none"}, "notes_on_the_results": {"notes": ["Without the coupling, neither edge is a threefold level that lies clear of the other bands, so no split-off energy is given.", "Spins at the valence edge: the band's two branches lie within 1 meV of each other. The edge is a valley away from the k-points at which time reversal makes them meet, so it has no linear coefficient.", "Spins at the conduction edge: the band's two branches lie within 1 meV of each other. Near Γ they have no splitting that is linear in k, or one with a coefficient under 0.05 eV Å."]}, "run_times": {"this_property": ["r²SCAN+SOC single point with band energies (16 atoms, 60 k-points, with a search for the band edges over many further k-points): 41 s on 16 vCPUs (Intel Xeon)."]}}